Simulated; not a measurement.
{"formula": "KMnP2Se7", "space_group": "P1", "property": "band gap", "method": {"name": "HSE06, without phonons or spin–orbit coupling", "program": "dft", "known_error": "In our tests on 44 magnetic insulators of 3d metals, HSE06 missed the measured gap, mostly an edge of absorption, by 0.7 eV on average, and was usually too wide."}, "notes": ["The least direct gap is taken within one spin.", "HSE06's band edges were sought on its k-mesh, at points where the ground state's bands lie at or near their edges, and where its own levels pointed to a narrower gap. So a place that symmetry doesn't fix is usually taken from those bands, and is only rough.", "HSE06 can hold up moments and open a false gap in a compound that is really a metal, as many with one d electron or a mixed valence are.", "Coordinates of k are in the reciprocal axes of the conventional cell.", "The remaining notes are on the crystal's structure and ground state.", "r²SCAN+rVV10 can give a metal moments that are too large, or that the real one lacks, and can choose the wrong order."], "caution": "The crystal's structure or ground state is in some doubt; see the notes after the results.", "values": {"band_gap_eV": 0.16, "gap_type": "indirect", "valence_top_at": "zone-boundary point k = (0.5, 0, 0)", "conduction_bottom_at": "near k = (−0.35, 0.49, 0.35)", "least_direct_gap_eV": 0.57, "least_direct_gap_at": "near k = (0.5, −0.36, 0.13)"}, "structure": {"cell": {"a": 6.333, "b": 6.845, "c": 6.86, "alpha": 97.04, "beta": 94.18, "gamma": 95.4}, "sites": [["K", "1a", 0, 0, 0], ["Mn", "1a", 0.3646, 0.6147, 0.3628], ["P", "1a", 0.3135, 0.0719, 0.503], ["P", "1a", 0.4656, 0.4713, 0.9064], ["Se", "1a", 0.0832, 0.8112, 0.5037], ["Se", "1a", 0.1286, 0.309, 0.4335], ["Se", "1a", 0.1494, 0.5302, 0.9843], ["Se", "1a", 0.4835, 0.1394, 0.8161], ["Se", "1a", 0.5396, 0.9503, 0.3065], ["Se", "1a", 0.6207, 0.6471, 0.704], ["Se", "1a", 0.6637, 0.4799, 0.1889]], "relaxed_in": "r²SCAN+rVV10", "starting_structure": "a calculated one from the Open Quantum Materials Database"}, "ground_state": {"method": "r²SCAN+rVV10", "program": "dft", "energy_above_hull_meV_per_atom": 40, "band_gap_eV": 0.0, "magnetic_order": "ferromagnetic"}, "notes_on_the_results": {"notes": ["Both edges belong to the majority spin.", "The remaining notes are on the crystal's structure and ground state.", "The crystal's relaxation began in space group C2 with 11 atoms in the primitive cell, and didn't keep that symmetry.", "The ground state's bands, in r²SCAN+rVV10, touch or overlap only slightly, and that functional can close a real gap."]}, "run_times": {"this_property": ["HSE06 single point with band energies, 4 runs (11 atoms, 54 k-points, spin-polarised): from 1.9 min to 3.1 min (both of those: bands at 9 k-points) on 16 vCPUs (Intel Xeon), summing to 10 min.", "PBEsol+U single point, 2 runs (11 atoms, 12 k-points, spin-polarised): 16 to 17 s each on 4 vCPUs (Intel Xeon).", "PBEsol+U search for the lowest filling of the orbitals (11 atoms, 12 k-points, spin-polarised, light settings): 30 s on 4 vCPUs (Intel Xeon).", "Together these used 2.8 vCPU-hours."]}}